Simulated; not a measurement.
{"formula": "Ta2NiRuSn2", "space_group": "I-42d", "property": "large polarons", "method": {"name": "r²SCAN, by Fröhlich's model and Feynman's solution of it, from the band masses, the Born charges and the vibrations at Γ", "program": "dft", "known_error": "In our tests on six simple semiconductors and halides, the electrons' coupling lay within 20% of the value that follows from measurements in five (listed by Devreese, arXiv:cond-mat/0004497) and was half of it in CuCl (whose measured phonon we took from memory), and holes, edges of d or f bands and compounds of Pb, Bi or Po weren't tested."}, "notes": ["Spin–orbit coupling is left out. Where an edge is made of the levels of Ta or Sn, other than s levels, it can change that carrier's mass severalfold, and the other values change with the mass.", "Masses are in electron masses, at the polar phonons' energy from each band edge, and α is the Fröhlich coupling. The model leaves out short-range forces, which can trap a carrier whatever its α.", "Here k is in the reciprocal vectors of the cell that is given.", "The remaining notes are on the crystal's structure and ground state.", "In an intermetallic compound, boride, carbide or silicide of a transition metal, the gap in r²SCAN can be too wide as well as too narrow."], "caution": "Some of these results are doubtful; see the notes after them.", "structure": {"cell": {"a": 6.077, "c": 12.111}, "sites": [["Ta", "8d", 0.2524, 0.25, 0.125], ["Ni", "4a", 0, 0, 0], ["Ru", "4b", 0, 0, 0.5], ["Sn", "8d", 0.7621, 0.25, 0.125]], "relaxed_in": "r²SCAN", "starting_structure": "a calculated one from the Open Quantum Materials Database"}, "values": {"electron_frohlich_coupling": 0.239, "electron_polaron_binding_meV": 7.9, "electron_polaron_mass_m_e": 0.71, "hole_frohlich_coupling": 0.214, "hole_polaron_binding_meV": 7.1, "hole_polaron_mass_m_e": 0.58, "mean_longitudinal_polar_phonon_meV": 33}, "ground_state": {"method": "r²SCAN", "program": "dft", "energy_above_hull_meV_per_atom": 0, "magnetic_order": "none"}, "notes_on_the_results": {"notes": ["ε∞ is 21.32 and ε₀ is 30.4, and 1/ε∞ − 1/ε₀, as a mean over directions, is 0.0140. The longitudinal polar modes that screen most lie at about 34 meV.", "Electrons, at a point near k = (0, 0, 0.8): the conductivity mass is 0.69, and α uses ⟨√m⟩² = 0.70. Summed over the polar modes, α is 0.24, and with a mean phonon of 33 meV the length √(ħ/2mω) is 12.8 Å. The polaron is bound by 7.9 meV, and its mass is 0.71.", "Holes, at Γ: the conductivity mass is 0.56, and α uses ⟨√m⟩² = 0.56. Summed over the polar modes, α is 0.21, and with a mean phonon of 33 meV the length √(ħ/2mω) is 14.3 Å. The polaron is bound by 7.1 meV, and its mass is 0.58.", "With so narrow a calculated gap, ε∞ and a light band's mass can be far off, and the polarons' values with them."]}, "run_times": {"this_property": ["r²SCAN DFPT Γ-point phonons, permittivity and Born charges with their ground state (12 atoms, 200 k-points, further k-points of its own for the field's response): 2.8 min on 16 vCPUs (Intel Xeon).", "r²SCAN single point with band energies, 3 runs (12 atoms, 5×5×5 k-mesh): from 19 s (bands at 1 k-point) to 40 s (bands at 49 k-points) on 4 vCPUs (Intel Xeon), summing to 99 s.", "Together these used 51 vCPU-minutes."]}}